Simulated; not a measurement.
{"formula": "C19H12N2O2", "space_group": "C222_1", "property": "orbital make-up of the electronic states", "method": {"name": "r²SCAN+rVV10, with Löwdin's projections of the states", "program": "our DFT code", "known_error": "In our tests on 61 crystals, our DFT code and VASP agreed within 0.05 eV on a centre and 1 point on a share nine times in ten, but another choice of orbitals often changes a share by 10 to 60% of itself, and typically moves a centre by 0.1 eV, or by 0.3 for an early metal's d and 0.7 for a metal's p."}, "notes": ["Our DFT code projects the states on free atoms' orbitals, made orthogonal by Löwdin's method, and our own script averages over energy, so counts and shares are approximate.", "A shell's centre is the mean energy of the middle 80% of its filled states, over all its element's atoms, and its marks are the means around their 10% and 90% points. Its count includes its share of the bonds, so a formally empty shell has one too.", "Energies are from the valence-band top, and states are counted down to −12 eV. A shell may have gaps between its marks, so its centre is a mean and needn't be a level. Weight in a distant band can pull a mark far out, and the centre too.", "The shares of the highest filled and the lowest empty state are means over any states that are degenerate with them. Those within 0.3 eV can differ, since a flatter band nearby can outweigh that state.", "The rest of the states lies in shells that aren't named, such as most elements' outer s, or in no orbital, as between the atoms.", "The remaining notes are on the crystal's structure and ground state.", "In a crystal of molecules, the gap in r²SCAN+rVV10 was typically 35 to 45% narrower than by G₀W₀ in our tests."], "caution": "Some of these results are doubtful; see the notes after them.", "structure": {"cell": {"a": 3.772, "b": 22.708, "c": 15.586}, "sites": [["C", "4b", 0, 0.1672, 0.25], ["C", "8c", 0.0067, 0.3173, 0.35], ["C", "8c", 0.0451, 0.366, 0.2042], ["C", "8c", 0.0569, 0.3226, 0.0617], ["C", "8c", 0.1304, 0.2579, 0.325], ["C", "8c", 0.1323, 0.0751, 0.1844], ["C", "8c", 0.1387, 0.1361, 0.181], ["C", "8c", 0.1734, 0.4183, 0.1677], ["C", "8c", 0.1864, 0.3744, 0.0273], ["C", "8c", 0.2527, 0.0777, 0.581], ["H", "8c", 0.0109, 0.2849, 0.0208], ["H", "8c", 0.1441, 0.0371, 0.5555], ["H", "8c", 0.2258, 0.4559, 0.2086], ["H", "8c", 0.2433, 0.0495, 0.1318], ["H", "8c", 0.2435, 0.3767, 0.9592], ["H", "8c", 0.253, 0.1588, 0.1268], ["O", "8c", 0.1884, 0.2712, 0.8739], ["N", "4b", 0, 0.0443, 0.25], ["N", "4b", 0, 0.2306, 0.25]], "relaxed_in": "r²SCAN+rVV10", "starting_structure": "a measured one from the Crystallography Open Database"}, "values": {"filled_shells": {"C 2p": {"electrons_per_atom": 2.7, "centre_eV": -4.89, "lower_mark_eV": -9.8, "upper_mark_eV": -1.0}, "H 1s": {"electrons_per_atom": 0.7, "centre_eV": -5.73, "lower_mark_eV": -9.9, "upper_mark_eV": -3.0}, "O 2p": {"electrons_per_atom": 4.6, "centre_eV": -3.48, "lower_mark_eV": -6.8, "upper_mark_eV": -0.7}, "N 2p": {"electrons_per_atom": 3.6, "centre_eV": -4.95, "lower_mark_eV": -11.4, "upper_mark_eV": -0.8}}, "shares_within_0.3_eV_of_the_valence_band_top_percent": {"C 2p": 98, "O 2p": 1, "the rest": 1}, "shares_within_0.3_eV_of_the_conduction_band_bottom_percent": {"C 2p": 71, "O 2p": 18, "N 2p": 5, "H 1s": 1, "the rest": 5}, "shares_of_the_highest_filled_state_percent": {"C 2p": 99, "O 2p": 1, "the rest": 1}, "shares_of_the_lowest_empty_state_percent": {"C 2p": 68, "O 2p": 27, "H 1s": 1, "the rest": 5}}, "ground_state": {"method": "r²SCAN+rVV10", "program": "our DFT code", "energy_above_hull_meV_per_atom": 230, "magnetic_order": "none"}, "notes_on_the_results": {"notes": ["What a shell has below the lowest energy that is counted, as in the 2s bands of N, O and F, is left out, so its count can be short. That limit may run through a band here, so the marks and centres of N 2p may depend on it."]}, "run_times": {"this_property": ["Our DFT code, r²SCAN+rVV10 single point with density of states (70 atoms, 147 k-points, 900-point k-mesh for the density of states): 14 min on 16 vCPUs (Intel Xeon)."]}}